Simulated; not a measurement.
{"formula": "NaLaNb4O12", "space_group": "I4/mmm", "property": "effective masses", "method": {"name": "r²SCAN without spin–orbit coupling or phonons, as the bare bands' conductivity masses, averaged over each edge's carriers at 300 K", "program": "The DFT code and BoltzTraP2 26.3.1", "known_error": "We have no test on bands as narrow as its holes', whose masses depend strongly on the functional, and whose real carriers often hop as small polarons, while in our tests the electrons' masses of 12 semiconductors were 8% off HSE06's."}, "notes": ["A carrier's mass is the harmonic mean over directions.", "The distance to the next band is the least at one k-point, among the states within 0.1 eV of the edge.", "Values are capped at 50 mₑ. A heavier mass is only rough, and the interpolation's noise can make it far too light.", "The calculated cell is nearly 4 copies of a smaller one. That folds the bands, so the next band can be the same one, brought from another wavevector.", "The remaining notes are on the crystal's structure and ground state.", "The gap in r²SCAN is typically 20 to 30% too narrow, by our tests."], "structure": {"cell": {"a": 5.545, "c": 15.885}, "sites": [["Na", "2a", 0, 0, 0], ["La", "2b", 0, 0, 0.5], ["Nb", "8g", 0, 0.5, 0.1296], ["O", "4c", 0, 0.5, 0], ["O", "4d", 0, 0.5, 0.25], ["O", "16m", 0.2444, 0.2444, 0.3849]], "relaxed_in": "r²SCAN", "starting_structure": "a calculated one from the Materials Project"}, "values": {"electron_mass_mₑ": 0.48, "electron_masses_by_direction_mₑ": {"in the ab plane": 0.32, "along c": "over 50"}, "electron_density_of_states_mass_mₑ": 1.2, "effective_density_of_conduction_states_at_300_K_per_cm3": 3.3e+19, "distance_to_the_next_conduction_band_eV": 0.03, "hole_mass_mₑ": 3.3, "hole_masses_by_direction_mₑ": {"in the ab plane": 2.8, "along c": 5.1}, "hole_density_of_states_mass_mₑ": 6.3, "effective_density_of_valence_states_at_300_K_per_cm3": 3.9e+20, "distance_to_the_next_valence_band_eV": 0.0}, "ground_state": {"method": "r²SCAN", "program": "dft", "energy_above_hull_meV_per_atom": 35, "magnetic_order": "none"}, "notes_on_the_results": {"notes": ["Electrons: 0.32 mₑ in the ab plane and 54 along c, with a harmonic mean of 0.48. Their density-of-states mass, with all bands and valleys, is 1.20 mₑ. At the edge's own wavevector, the next band lies 0.09 eV higher. Among the states within 0.1 eV of the edge, that vertical distance falls to about 0.03 eV."]}, "run_times": {"this_property": ["r²SCAN single point with band energies (18 atoms, 32 k-points, bands at 30 k-points): 6 s on 4 vCPUs (AMD EPYC).", "r²SCAN single point with band energies, 5 runs (18 atoms, 32 k-points): from 12 s (bands at 247 k-points) to 31 s (bands at 320 k-points) on 16 vCPUs, summing to 90 s.", "BoltzTraP2, band interpolation and Boltzmann transport (18 atoms, 6 bands, 610 irreducible k-points): 13 s on 4 vCPUs (Intel Xeon).", "Together these used 25 vCPU-minutes."]}}